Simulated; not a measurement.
{"subject": "Diffusion of one P adatom on bare RuAl(110)", "series": ["Adatoms on bare RuAl(110), in which the adatom changes", "P adatoms on bare faces of compounds and semiconductors, in which the substrate changes"], "substrate": "The cell has Al₃₂Ru₃₂ and one adatom, in 11.91 × 10.31 Å at 125°, and is 21.8 Å high. The slab was cut from the bulk crystal, with 4 atomic layers. The lowest 2 are held at the bulk's places. Its lattice constants are r²SCAN+rVV10's. In r²SCAN+rVV10 this slab is slightly lower with weak magnetic moments, which may be an artefact of the functional. The clean slab was relaxed in each semilocal method, also from one random shake, which found nothing lower by over 0.02 eV.", "method": {"rev-vdW-DF2": "Plane-wave PAW in the DFT code, with a cutoff of 420 eV (the middle of a smooth one), 3 × 3 k-points centred on Γ, Gaussian smearing of 0.15 eV extrapolated to zero, and a dipole correction. Sites and saddles were run without spin, unless a test of each found a lower magnetic state. Each site and saddle is converged to 0.03 eV/Å on DFT's own forces, and each saddle's DFT curvature along its path is negative or nearly zero, unless a doubt says otherwise. Forces had an SCF tolerance of 1e-6 eV an atom, which is looser than the default. Each energy had the default, and the program's search for lower electronic states. In a magnetic slab that search keeps the order of the slab's moments.", "r²SCAN+rVV10": "Converged in the same way in the same cell, with a cutoff of 450 eV. Its points began at rev-vdW-DF2's, and it had no search of its own for other sites or paths.", "RPBE": "Converged in the same way in the same cell, with a cutoff of 420 eV. Its points began at rev-vdW-DF2's, and it had no search of its own for other sites or paths.", "search": "The learned potential PET-MAD-S v1.6.0 and then PET-OMat-S v1.0.0, corrected to this case's 14 rev-vdW-DF2 points, proposed the structures. From 9 unlike places it found 2 sites and traced 3 paths between sites. Exchange with the surface's atoms isn't covered. Every energy here is DFT's, but which sites a saddle joins, and the stability of each point in other directions, rest on that corrected potential.", "left_out": "The energies have no zero-point or thermal part, and no spin–orbit coupling. The cell is neutral, and the surface has no defects but those named."}, "known_errors": ["Against 87 measured barriers on flat faces, mostly of metals, r²SCAN+rVV10's median error is 26% (0.08 eV), more often too high than too low, which misses our mark of 20%. Between cases that share an adatom or a substrate and differ by over 0.1 eV, it has the right order in 169 of 186 pairs, with a mean error of 47% of the mean difference. The measurements have errors too, and those of different laboratories sometimes differ severalfold. Only 9 of them aren't on metals (Ge(001), Si(001), TiO2(110), graphene), and there the median error is 31% (0.09 eV), or 26% in PBEsol.", "Against 26 measured adsorption energies of metal atoms, nearly all on metals, r²SCAN+rVV10's median error is 26% (0.53 eV; always guessing the measured median gives 15%), and it binds too strongly in 21. That misses our mark of 10%.", "A harder search from other starts, begun on another potential, was made for 19 random cases of this sort (4 slower ones, on the less symmetric faces above all, had not ended, and may do worse). It changed 1 of 18 barriers by over 0.03 eV (+0.12 eV), and 3 more had a value in only one of the searches. Rearranged structures are only met by chance, and it met one over 0.1 eV below the usual search's lowest in 4 of those cases. In one its lowest site was 0.1 eV (3%) lower.", "Thicker or wider slabs of this sort weren't tried with an adatom."], "meanings": "An adsorption energy is from the clean slab and the free atom, and is negative where the atom binds. A barrier for hopping is the highest saddle on the lowest route that was found from the adatom's lowest site to a copy of it, less that site's energy. A structure counts as rearranged, and not as a site, if an atom of the slab has left its place, or if the adatom lies over 2 Å below where it would touch the slab from above (by covalent radii).", "doubts": ["Some of these results are doubtful; see the notes after them."], "energies_eV": {"barrier for hopping, in the easiest direction": {"rev-vdW-DF2": 1.154, "r²SCAN+rVV10": 1.269, "RPBE": 1.122}, "adsorption energy": {"rev-vdW-DF2": -5.444, "r²SCAN+rVV10": -5.557, "RPBE": -4.877}}, "agreement_between_methods": ["The barrier for hopping spans 0.147 eV among these 3 methods, or 12% of their mean size.", "The adsorption energy spans 0.680 eV among these 3 methods, or 13% of their mean size.", "They agree on the sign of each energy that more than one of them gives."], "rates_per_second": {"about": "At 25, 100, 250 and 400 °C, for crossing one copy of that saddle from the site that its barrier counts from, by transition-state theory with no tunnelling or recrossing. Every method takes rev-vdW-DF2's prefactors, which treat the adatom alone, on a held slab, as a quantum harmonic oscillator. The prefactors haven't been checked against measurements, and an error of 0.1 eV in a barrier changes a rate 49-fold at 25 °C and 5.6-fold at 400 °C.", "hopping, in the easiest direction": {"prefactor": "5.7e12, 5.6e12, 5.5e12, 5.4e12 (from vibrations of 3.7, 9.1 and 10.6 THz at the site, and 6.2 and 10.9 THz across the saddle)", "rev-vdW-DF2": "1.8e-7, 1.4e-3, 4.2e1, 1.2e4", "r²SCAN+rVV10": "2.0e-9, 4.1e-5, 3.3e0, 1.7e3", "RPBE": "6.2e-7, 3.9e-3, 8.5e1, 2.2e4", "fastest_over_slowest": "3.1e2, 97, 26, 13"}}, "routes_in_rev-vdW-DF2": {"barrier for hopping, in the easiest direction": "Routes of this height span the whole plane. On the corrected potential one of them has 1 move, of 3.0 Å, and advances by (-3.0, 0.0) Å."}, "sites_and_saddles_in_rev-vdW-DF2": {"lowest site": {"nearest_neighbours_A": "2 Ru at 2.22", "height_over_the_clean_slab's_outermost_atom_A": 1.63, "most_displaced_atom_of_the_slab": "Ru, by 0.10 Å", "adatom's_Bader_charge_e": -0.37, "adatom's_Hirshfeld_moment_muB": 0.0, "change_in_the_work_function_eV": 0.05, "atoms_around_the_adatom_A": "P 0.00 0.00 0.00; Ru 1.55 0.00 -1.59; Ru -1.55 0.00 -1.59; Al 0.00 2.13 -1.66; Al 0.00 -2.14 -1.66; Al 0.00 -0.01 -3.74; Al -2.99 2.14 -1.63; Al 2.99 2.14 -1.63; Al -2.99 -2.14 -1.63; Al 2.99 -2.14 -1.62"}, "saddle of the hop": {"energy_over_the_lowest_site_eV": 1.154, "nearest_neighbours_A": "1 Ru at 2.21, 1 Al at 2.36", "height_over_the_clean_slab's_outermost_atom_A": 1.77, "most_displaced_atom_of_the_slab": "Al, by 0.18 Å", "adatom's_Bader_charge_e": -0.63, "adatom's_Hirshfeld_moment_muB": 0.0, "change_in_the_work_function_eV": 0.16, "adatom's_rough_share_of_the_motion_along_the_path": 0.91, "atoms_around_the_adatom_A": "P 0.00 0.00 0.00; Ru -0.62 -1.23 -1.72; Al 1.04 1.00 -1.87; Al -2.02 0.94 -1.72; Ru 2.43 -1.19 -1.74; Ru -0.52 3.04 -1.80; Al 0.94 -3.30 -1.81; Ru -0.54 0.87 -3.88; Ru -3.47 -1.23 -1.83; Al 0.95 -1.23 -3.87"}, "other site 1": {"energy_over_the_lowest_site_eV": 0.645, "nearest_neighbours_A": "2 Al at 2.37, 2 Ru at 2.40", "height_over_the_clean_slab's_outermost_atom_A": 1.53, "most_displaced_atom_of_the_slab": "Al, by 0.25 Å", "adatom's_Bader_charge_e": -0.88, "adatom's_Hirshfeld_moment_muB": 0.0, "change_in_the_work_function_eV": 0.16, "atoms_around_the_adatom_A": "P 0.00 0.00 0.00; Al -1.72 0.00 -1.63; Al 1.72 0.00 -1.63; Ru 0.00 -1.95 -1.41; Ru 0.00 1.95 -1.41; Ru 0.00 0.00 -3.64; Ru 3.05 -2.16 -1.57; Ru -3.05 2.16 -1.57; Ru -3.05 -2.16 -1.57; Ru 3.05 2.16 -1.57"}}, "clean_surface": {"work_function_eV": {"rev-vdW-DF2": 4.91, "r²SCAN+rVV10": 4.83, "RPBE": 4.59}, "top_layer's_d_band_centre_from_the_Fermi_level_eV": {"rev-vdW-DF2": {"Ru": -0.86}}, "largest_Hirshfeld_moment_of_an_atom_muB": {"rev-vdW-DF2": 0.0, "r²SCAN+rVV10": 0.32, "RPBE": 0.0}}, "free_atom": {"moment_muB": {"rev-vdW-DF2": 3.0, "r²SCAN+rVV10": 3.0, "RPBE": 3.0}}, "notes_on_the_results": {"doubts": ["For the lowest site, the program warned in r²SCAN+rVV10 that it couldn't confirm the electronic state as the lowest.", "The clean slab is magnetic in r²SCAN+rVV10 (up to 0.32 μB on an atom), but not in rev-vdW-DF2 and RPBE. That magnetism may be an error of the functional, which its values then carry."]}, "run_times": ["r²SCAN+rVV10 relaxation of a clean slab (64 atoms): 1,254 s on 16 vCPUs (AMD EPYC).", "rev-vdW-DF2 relaxation of a clean slab, 2 runs (64 atoms): 90 to 283 s each on 16 vCPUs (AMD EPYC).", "search for sites and paths on the learned potential PET-MAD-S v1.6.0 (65 atoms): 74 s on 8 vCPUs (AMD EPYC).", "rev-vdW-DF2 single points that steer the search in the DFT code, 3 runs (65 atoms): 11 to 25 s each on one H100.", "search for sites and paths on the learned potential PET-OMat-S v1.0.0, corrected to the DFT points so far, 3 runs (65 atoms): 115 to 152 s each on 8 vCPUs (AMD EPYC, Intel Xeon).", "rev-vdW-DF2 points that settle a minimum, and its search for lower states, in the DFT code, 2 runs (65 atoms): 24 to 29 s each on one H100.", "rev-vdW-DF2 points that settle a saddle, and its search for lower states, in the DFT code (65 atoms): 31 s on one H100.", "rev-vdW-DF2 single point of a clean slab, with the search for lower states, in the DFT code (64 atoms): 183 s on 16 vCPUs (AMD EPYC).", "rev-vdW-DF2 states of a free atom in the DFT code (1 atoms): 26 s on 8 vCPUs (AMD EPYC).", "rev-vdW-DF2 single points for the adatom's vibrations in the DFT code, 2 runs (65 atoms): 19 to 20 s each on one H100.", "r²SCAN+rVV10 single point of a clean slab, with the search for lower states, in the DFT code (64 atoms): 363 s on 16 vCPUs (AMD EPYC).", "r²SCAN+rVV10 states of a free atom in the DFT code (1 atoms): 36 s on 8 vCPUs (AMD EPYC).", "r²SCAN+rVV10 points that settle a minimum, and its search for lower states, in the DFT code (65 atoms): 48 s on one H100.", "r²SCAN+rVV10 points that settle a saddle, and its search for lower states, in the DFT code (65 atoms): 33 s on one H100.", "RPBE relaxation of a clean slab, 2 runs (64 atoms): 79 to 199 s each on 16 vCPUs (AMD EPYC).", "RPBE single point of a clean slab, with the search for lower states, in the DFT code (64 atoms): 186 s on 16 vCPUs (AMD EPYC).", "RPBE states of a free atom in the DFT code (1 atoms): 13 s on 8 vCPUs (AMD EPYC).", "RPBE points that settle a minimum, and its search for lower states, in the DFT code (65 atoms): 24 s on one H100.", "RPBE points that settle a saddle, and its search for lower states, in the DFT code (65 atoms): 23 s on one H100."]}